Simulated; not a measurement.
{"formula": "Ba8V7O22", "space_group": "C2/m", "property": "surface energy and band edges", "of": {"face": "(2 0 1)", "termination": "O (out of VO2), with O at 0.89 Å, V at 1.28 Å, Ba at 2.05 Å, 2 O at 2.15 Å, 2 O at 2.34 Å, BaO at 2.72 Å, V at 3.12 Å, V at 3.56 Å, O at 3.99 Å, Ba at 4.16 Å, BaO3 at 4.37 Å, VO (out of VO2) at 4.59 Å and BaO3 at 4.82 Å beneath it as cut"}, "method": {"name": "r²SCAN+U (U = 1 eV on V) on a slab", "program": "dft"}, "notes": ["The cut isn't flat, but goes round some atoms.", "The cut breaks 26.5 Ba–O (2.62 to 2.97 Å) and 1.7 V–O (2.11 Å) bonds per nm², for the two new faces together.", "In the slab, the orbitals that have a U started from the crystal's own filling. The free atoms were slightly shaken. The outer ions' other fillings weren't searched, and one may lie lower.", "The slab is bare and stoichiometric. A learned potential (PET-OMat) chose its cut and starting positions, from which r²SCAN+U relaxed it, with its middle held.", "The remaining notes are on the crystal's structure and ground state.", "In our tests on oxides, the gap in r²SCAN with a U missed measured ones by 0.5 eV on average, and was about as often too wide as too narrow.", "r²SCAN+U can choose the wrong magnetic order, or give one to a crystal that really has none.", "With a U, an order of the d orbitals can distort a crystal far more than it really does."], "caution": "Some of these results are doubtful; see the notes after them.", "values": {"surface_energy_J_per_m2": null, "ionisation_energy_eV": null, "electron_affinity_eV": null}, "structure": {"cell": {"a": 10.033, "b": 5.775, "c": 19.443, "beta": 100.34}, "sites": [["Ba", "4i", 0.1198, 0, 0.3157], ["Ba", "4i", 0.1808, 0, 0.5435], ["Ba", "4i", 0.3171, 0, 0.9526], ["Ba", "4i", 0.391, 0, 0.1674], ["V", "2a", 0, 0, 0], ["V", "4i", 0.046, 0, 0.1339], ["V", "4i", 0.2549, 0, 0.7679], ["V", "4i", 0.4626, 0, 0.3963], ["O", "4i", 0.0992, 0, 0.7998], ["O", "4i", 0.1713, 0, 0.0615], ["O", "4i", 0.2558, 0, 0.68], ["O", "4i", 0.3174, 0, 0.4317], ["O", "4i", 0.4113, 0, 0.3083], ["O", "8j", 0.0532, 0.2258, 0.934], ["O", "8j", 0.0545, 0.2561, 0.4241], ["O", "8j", 0.1495, 0.2509, 0.1921]], "relaxed_in": "r²SCAN+U (U = 1 eV on V)", "starting_structure": "a measured one from the Crystallography Open Database", "slab": {"atoms": 148, "thickness_A": 18.3, "surface_cell": {"a": 5.78, "b": 21.13, "gamma": 82.1}}}, "ground_state": {"method": "r²SCAN+U", "program": "dft", "energy_above_hull_meV_per_atom": 0, "magnetic_order": "ferromagnetic", "kind_of_order_is_decided_in_this_method": false}, "notes_on_the_results": {"notes": ["The slab, or the cell that it's set against, may not have kept the crystal's state of spins and orbitals. So its figures are unreliable, and none is given as a value.", "The remaining notes are on the crystal's structure and ground state.", "The crystal's relaxation began in space group R-3m with 37 atoms in the primitive cell, and didn't keep that symmetry.", "The lowest calculated mixture of competing phases rests on the fitted energy of V, with which that metal's compounds are usually off by 0.1 eV for each of its atoms, and seldom by over 0.3. Alloys and other metal-rich compounds of V are left out in r²SCAN+U, and one of them might lower the mixture.", "The magnetic order is undecided, since the lowest states are too close to rank with confidence.", "The gap depends on the order: in r²SCAN+U and on the same k-points, another state, with opposed spins and no net moment, has a gap that is 0.06 eV wider."], "on_the_method": {"known_error": "None applies, since it gives no value."}}, "run_times": {"this_property": ["The learned potential PET-OMat, first guess at the structure, which DFT may not use (74 atoms): 15 s on 4 vCPUs (AMD EPYC).", "The learned potential PET-OMat, screening and relaxations of candidate slabs, 6 runs: from 8 s (at most 96 atoms) to 8.2 min (at most 200 atoms, 3 faces) on 16 vCPUs (AMD EPYC), summing to 24 min.", "r²SCAN+U relaxation in a fixed cell, 4 runs (74 atoms, spin-polarised): from 5.1 min (12 k-points, cell with vacuum, 7 steps) to 11 min (40 k-points, 7 steps) on 16 vCPUs (AMD EPYC), summing to 33 min.", "r²SCAN+U relaxation in a fixed cell, 4 runs (spin-polarised, cell with vacuum): from 8.9 min (148 atoms, 12 k-points, 7 steps) to 49 min (222 atoms, 8 k-points, 9 steps) on 32 vCPUs, summing to 82 min.", "r²SCAN+U single point, 7 runs (spin-polarised): from 50 s (74 atoms, 6 k-points, cell with vacuum) to 9.5 min (148 atoms, 10 k-points, cell with vacuum) on 16 vCPUs, summing to 27 min.", "r²SCAN+U single point, 2 runs (10 k-points, spin-polarised, cell with vacuum): 5.0 min (148 atoms) and 12 min (222 atoms) on 32 vCPUs (AMD EPYC).", "r²SCAN+U single point with band energies, 3 runs (spin-polarised): from 19 s (37 atoms, 16 k-points, bands at 1 k-point) to 21 min (148 atoms, 15 k-points, bands at 22 k-points, cell with vacuum) on 16 vCPUs (AMD EPYC), summing to 21 min.", "r²SCAN+U single point with band energies (222 atoms, 10 k-points, bands at 14 k-points, spin-polarised, cell with vacuum): 22 min on 32 vCPUs (AMD EPYC).", "HSE06 single point with band energies, 2 runs (37 atoms, 16 k-points, bands at 5 k-points, spin-polarised): 10 to 15 min each on 32 vCPUs (AMD EPYC).", "PBEsol+U single point, 2 runs (37 atoms, 9 k-points, spin-polarised): 22 to 26 s each on 4 vCPUs (AMD EPYC).", "PBEsol+U search for the lowest filling of the orbitals (37 atoms, 9 k-points, spin-polarised, light settings): 6.1 min on 4 vCPUs (AMD EPYC).", "HSE06 single point, with its SCF unconverged (74 atoms, 6 k-points, spin-polarised, cell with vacuum): 9.1 min on 32 vCPUs (AMD EPYC).", "HSE06 single point (74 atoms, 6 k-points, spin-polarised, cell with vacuum): 1.9 h on 32 vCPUs (AMD EPYC).", "Together these used 173 vCPU-hours.", "These runs were for 3 cuts of its faces together."]}}